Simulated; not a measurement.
{"formula": "Hf4SnC2P", "space_group": "P-6m2", "property": "electric field gradients and quadrupole couplings", "method": {"name": "r²SCAN", "program": "dft", "known_error": "In our tests on 74 crystals, 83 quadrupole couplings of various elements lay typically 10% from the measured ones, and within 25% four times in five, though small ones can be far off."}, "notes": ["The gradients are for atoms at rest. Vzz is the tensor's principal value of largest size. A coupling is the size of eQVzz/h, for the isotope's tabulated quadrupole moment Q (Stone, IAEA, INDC(NDS)-0833, 2021). A site's number counts its element's sites in the structure's order.", "Spin–orbit coupling is left out, which can move the gradients at and beside Hf and Sn. In our tests it moved some heavy elements' by next to nothing, and Bi's in Bi₂Se₃ by over half."], "caution": "Some of these results are doubtful; see the notes after them.", "values": {"sites": {"Hf1": {"Vzz_1e21_V_per_m2": -4.25, "asymmetry": 0.0, "Vzz_axis": "along c", "isotope": "177Hf", "quadrupole_coupling_size_MHz": 346, "highest_NQR_line_MHz": 74.1}, "Hf2": {"Vzz_1e21_V_per_m2": 8.69, "asymmetry": 0.0, "Vzz_axis": "along c", "isotope": "177Hf", "quadrupole_coupling_size_MHz": 708, "highest_NQR_line_MHz": 152}, "Sn": {"Vzz_1e21_V_per_m2": -30.7, "asymmetry": 0.0}, "C": {"Vzz_1e21_V_per_m2": 0.2, "asymmetry": 0.0}, "P": {"Vzz_1e21_V_per_m2": 0.09, "asymmetry": 0.0}}}, "structure": {"cell": {"a": 3.377, "c": 13.18}, "sites": [["Hf", "2g", 0, 0, 0.3668], ["Hf", "2h", "1/3", "2/3", 0.1797], ["Sn", "1a", 0, 0, 0], ["C", "2i", "2/3", "1/3", 0.2706], ["P", "1d", "1/3", "2/3", 0.5]], "relaxed_in": "r²SCAN", "starting_structure": "a calculated one from the Open Quantum Materials Database"}, "ground_state": {"method": "r²SCAN", "program": "dft", "energy_above_hull_meV_per_atom": 27, "magnetic_order": "none"}, "notes_on_the_results": {"notes": ["At Sn, C and P, a coarser mesh of k-points may change the gradient by up to a quarter, or by 0.04 × 10²¹ V/m² where it is small."]}, "run_times": {"this_property": ["r²SCAN single point with electric field gradients (8 atoms, 4,032 k-points): 24 s on 16 vCPUs (AMD EPYC).", "r²SCAN single point with electric field gradients (8 atoms, 1,805 k-points): 49 s on 4 vCPUs (AMD EPYC).", "Together these used 9.7 vCPU-minutes."]}}